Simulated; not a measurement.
{"formula": "BaCu4F12", "space_group": "Im-3m", "property": "magnetocrystalline anisotropy and orbital moments", "method": {"name": "r²SCAN with spin–orbit coupling, by second variation with a local stand-in for r²SCAN's exchange–correlation kernel in the spins' response", "program": "dft", "known_error": "On 20 ferromagnetic metals in our tests, given their measured structures and orders, it had the measured easy direction for 15 and the anisotropy constant within a factor of two for 10, but another order can reverse its sign."}, "notes": ["These values belong to the calculated collinear order, which may well not be the real one, and another order would have others.", "The finest k-mesh has 1,536 points, with 133 empty bands and a smearing of 0.1 eV.", "The remaining notes are on the crystal's structure and ground state.", "Without a U, r²SCAN can turn an insulating oxide or halide with moments into a metal.", "r²SCAN can give a metal moments that are too large, or that the real one lacks, and can choose the wrong order."], "caution": "The crystal's structure or ground state is in some doubt; see the notes after the results.", "values": {"anisotropy_constant_MJ_per_m3": null}, "structure": {"cell": {"a": 7.769}, "sites": [["Ba", "2a", 0, 0, 0], ["Cu", "8c", 0.25, 0.25, 0.25], ["F", "24h", 0, 0.2459, 0.2459]], "relaxed_in": "r²SCAN", "starting_structure": "a calculated one from the Alexandria database"}, "ground_state": {"method": "r²SCAN", "program": "dft", "energy_above_hull_meV_per_atom": 50, "magnetic_order": "antiferromagnetic", "kind_of_order_is_decided_in_this_method": false}, "notes_on_the_results": {"notes": ["None of the figures below is given as a value, since it is an oxide or a halide that comes out as a metal, which is often false and then spoils the anisotropy.", "Spin–orbit coupling is added to the collinear state by second variation. In r²SCAN the spin moments within atomic spheres are Cu ±0.93; F ±0.09 and 0.00 μB.", "The spins come out lying in the plane at right angles to a. Along a they cost 0.42 meV per magnetic atom more, so K = −1.16 MJ/m³, to within about 0.01 from the k-points and their smearing. The order has less symmetry than the crystal, and these directions are for one of its domains.", "Orbital moments within atomic spheres, in second variation, with the spins along a and then along b, and positive where parallel to the atom's spin: Cu 0.084 and 0.061; F 0.000 and −0.002 μB.", "In the calculated order, spins are opposed in 2/3 of the Cu–Cu pairs at 3.88 Å and in 2/3 at 5.49 Å. The real crystal's pattern can be another.", "The remaining notes are on the crystal's structure and ground state.", "The magnetic order is in doubt, since the runs that ranked the orders may have filled the orbitals differently.", "In its magnetic order, a distortion strains the crystal by up to 2.3%, which is averaged out in the structure that is given."]}, "run_times": {"this_property": ["r²SCAN single point with force-theorem magnetic anisotropy, 2 runs (17 atoms, 192 k-points, spin-polarised): 60 s and 3.4 min (1,536-point k-mesh for the non-self-consistent bands) on 16 vCPUs (AMD EPYC).", "pymatgen, Ewald sums of magnetic dipoles: 1 s on 4 vCPUs (AMD EPYC).", "Together these used 70 vCPU-minutes."]}}